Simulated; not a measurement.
{"formula": "Ga6AlSn", "space_group": "P4/mmm", "property": "relaxed structure and formation energy", "method": {"name": "r²SCAN", "program": "dft", "known_error": "On alloys and other crystals with few anions or none in our tests, it missed measured formation enthalpies by 0.05 eV per atom and volumes by 1.5% on average. Its competing phases and elements may have used any of our builds. Put on one zero, their energies agreed within 0.13 meV per atom in nine of ten, but about one magnetic run in fifty ended in another state."}, "notes": ["The values with spin–orbit coupling rest on a further run, with no atom moved. All the others leave it out.", "The hull is built from a list of measured and predicted phases of these elements, in the same method. Most of those were relaxed by a learned potential and then loosely by DFT, which in a few left the potential's cell as it was.", "The states at the Fermi level are averaged over about 0.1 eV.", "A label such as Ga1 counts that element's sites, in the structure's order.", "The formation energy is relative to α-Ga, fcc Al and grey Sn.", "Our list of phases has no other structure of this formula, so none was compared.", "r²SCAN puts grey tin, the reference for Sn, about 0.1 eV per atom too far below white tin, the metal (against the real difference in Mehl et al., arXiv:2010.07168). So a metal's formation energy can be about 0.1 eV too high for each Sn atom, as our fit to measured intermetallics also finds, with a wide scatter. That changes its energy above the hull only where elemental Sn is a competing phase."], "caution": "Some of these results are doubtful; see the notes after them.", "values": {"formation_energy_eV_per_atom": 0.167, "energy_above_hull_meV_per_atom": 167, "cohesive_energy_eV_per_atom": 2.82, "band_gap_eV": 0.0, "states_at_fermi_level_per_eV_per_atom": 0.37, "unenhanced_sommerfeld_coefficient_mJ_per_K2_per_mol_of_atoms": 0.88, "density_g_per_cm3": 6.17, "volume_Å3_per_atom": 18.98, "magnetic_order": "none", "formation_energy_with_spin_orbit_eV_per_atom": 0.168, "band_gap_with_spin_orbit_eV": 0.0, "states_at_fermi_level_with_spin_orbit_per_eV_per_atom": 0.37, "dimensions_of_bonding": 3, "is_polar": false, "nearest_neighbours_Å": {"Ga–Al": 2.82, "Ga–Ga": 2.82, "Ga–Sn": 2.82}, "neighbours": {"Ga1": "4 Al at 2.82 Å and 8 Ga at 2.95 Å [cuboctahedron]", "Ga2": "4 Sn at 2.82 Å and 8 Ga at 3.28 Å [distorted cuboctahedron]", "Ga3": "8 Ga (4 at 2.82, 2 at 2.95 and 2 at 3.28 Å), 2 Al at 2.95 Å and 2 Sn at 3.28 Å [cuboctahedron]", "Al": "12 Ga (4 at 2.82 and 8 at 2.95 Å) [cuboctahedron]", "Sn": "12 Ga (4 at 2.82 and 8 at 3.28 Å) [distorted cuboctahedron]"}, "shortest_distances_of_other_pairs_Å": {"Al–Al": 3.99, "Sn–Sn": 3.99}, "lowest_mixture_of_other_formulas": [{"formula": "Ga", "share_of_atoms": 0.75}, {"formula": "Al", "share_of_atoms": 0.125}, {"formula": "Sn", "share_of_atoms": 0.125}], "energy_above_that_mixture_meV_per_atom": 167}, "structure": {"cell": {"a": 3.989, "c": 9.542}, "sites": [["Ga", "1a", 0, 0, 0], ["Ga", "1b", 0, 0, 0.5], ["Ga", "4i", 0, 0.5, 0.2274], ["Al", "1c", 0.5, 0.5, 0], ["Sn", "1d", 0.5, 0.5, 0.5]], "relaxed_in": "r²SCAN", "before_relaxation": {"source": "a calculated one from the Alexandria database", "space_group": "P4/mmm", "cell": {"a": 4.265, "c": 8.518}, "sites": [["Ga", "1a", 0, 0, 0], ["Ga", "1b", 0, 0, 0.5], ["Ga", "4i", 0, 0.5, 0.2324], ["Al", "1c", 0.5, 0.5, 0], ["Sn", "1d", 0.5, 0.5, 0.5]]}}, "notes_on_the_results": {"notes": ["DFT reaches this structure both by itself and after a learned potential has taken the relaxation's first steps. No distortion of lower symmetry was looked for, except any that an order of spins or orbitals brings, so the crystal may be unstable against one.", "The crystal's relaxation moved far from the starting structure.", "No moments survive from a start with parallel spins."]}, "run_times": {"relaxation_and_ground_state": ["The learned potential PET-MAD, first guess at the structure, which DFT may not use (8 atoms): 11 s on 4 vCPUs (AMD EPYC).", "r²SCAN single point, 4 runs (8 atoms): from 7 s (216 k-points, light settings) to 12 s (64 k-points, spin-polarised) on 4 vCPUs (AMD EPYC), summing to 39 s.", "r²SCAN relaxation, 6 runs (8 atoms): from 8 s (100 k-points, 2 steps) to 29 s (294 k-points, 11 steps) on 4 vCPUs (AMD EPYC), summing to 2.0 min.", "r²SCAN relaxation (8 atoms, 576 k-points, 14 steps): 22 s on 16 vCPUs (AMD EPYC).", "r²SCAN single point with band energies (8 atoms, 294 k-points, bands at 156 k-points): 17 s on 4 vCPUs (AMD EPYC).", "r²SCAN single point with density of states (8 atoms, 150 k-points, 1,200-point k-mesh for the density of states): 16 s on 4 vCPUs (AMD EPYC).", "r²SCAN+SOC single point with density of states (8 atoms, 150 k-points, 1,200-point k-mesh for the density of states): 19 s on 16 vCPUs (AMD EPYC).", "Together these used 24 vCPU-minutes."]}}